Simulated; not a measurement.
{"material": "amorphous SiO₂/largely crystalline HfO₂ with an oxide layer of 75% Sn and 25% Nd", "family": "dipole layers between amorphous silica and largely crystalline hafnia", "design": {"dopant": "Sn", "codopant": "Nd", "share": 25}, "added_cations_1e14_per_cm2": {"Nd": 1.81, "Sn": 5.44}, "method": "Learned potentials made this structure. NEP89 quenched the two films, and PET-MAD relaxed them, and then, with every mass set to 25 u, melted the middle of the stack at 5000 K, held it at 3200 K for 4.5 ps, cooled it to 1400 K in 9 ps and then to 100 K, and relaxed it. r²SCAN in our DFT code at 500 eV (PAW, Γ point, dipole correction) then relaxed it for up to 12 steps, towards 0.12 eV/Å. Atoms tagged 0 stayed where the potentials put them, and those tagged 2 moved as one body. The undoped stacks' and crystalline oxides' values were calculated beforehand in our DFT code, with the same PAW files. A threshold shift is the vacuum step of a blank, which is the same stack with a layer of HfO₂, less this stack's. The learned potential is poor for open 4f shells, so it melted La in place of Nd, and only the DFT relaxation tells the two apart. There Nd is trivalent, with its 4f electrons held in the core, so their levels are left out of the gap.", "check_against_measurements": "This method missed its check: for six elements, differences between mean shifts were 0.32 V off, where 0.25 was allowed and predicting no change gives 0.44. That supports a large change's direction, and not its size. The other quantities are unchecked. No measured shift was compared for Nd. No measured shift was compared for Sn.", "limits": "There is no silicon channel, gate metal or fixed charge, and the layer was put at the interface by hand. The potentials have no explicit long-range electrostatics. PET-MAD's energies favour large dipoles more than r²SCAN's do, so it probably exaggerates differences between layers. The slab's free faces can set its gap. The melt's height is fixed by an assumed volume for each oxide, which the added thickness mostly repeats.", "note": "This is one small glass. Its step scatters from glass to glass by 0.6 to 1.2 V, depending on the layer, so only the mean of many is a prediction. A state's shares are as our DFT code divides it among the atoms, and another division would give other shares.", "caution": "Some of these results are doubtful; see the notes after them.", "zero_of_the_shifts": "The blank only adds HfO₂ to HfO₂, which should shift nothing, yet its vacuum step lies 0.26 ± 0.05 V from that of the stack with no layer, for an unknown cause. So the zero of these shifts is unsure by about that much, and those from the blank were mostly more negative than the measured ones. This layer's mean shift is negative from the blank and positive from the stack with no layer, so the calculation doesn't show which way it moves a threshold.", "threshold_shift_of_all_cells_V": {"mean": -0.174, "standard_error": 0.07, "cells": 122, "mean_from_the_stack_with_no_layer": 0.072}, "r2SCAN": {"vacuum_step_hafnia_less_silica_eV": -1.916, "slab_gap_eV": 2.704, "highest_filled_state_shares": {"O": 0.95, "Si": 0.04, "Hf": 0.0, "Nd": 0.01, "Sn": 0.0}, "lowest_empty_state_shares": {"O": 0.58, "Si": 0.02, "Hf": 0.05, "Nd": 0.01, "Sn": 0.33}, "threshold_shift_V": 0.649, "largest_force_left_eV_per_angstrom": 0.737, "dopants": {"Nd": {"effective_coordination_number": 5.31, "oxygen_bond_angstrom": 2.418, "share_of_its_oxygens_on_Si": 0.5, "share_of_its_oxygens_on_Hf": 0.2}, "Sn": {"effective_coordination_number": 5.18, "oxygen_bond_angstrom": 2.064, "share_of_its_oxygens_on_Si": 0.22, "share_of_its_oxygens_on_Hf": 0.57}}, "Si_O_Si_bridges": 43, "oxygens_on_one_Si": 10, "O_O_bonds": 0}, "structure_from_the_learned_potentials": {"cell_angstrom": [10.5, 10.5, 29.0], "elements": "O O Si O O O O O O Si Si O Si Si Si O O O Si O O O Si O O O Si Si O O Si O O O Si O Si O O Si O O O O O Si O Si O Si Si O O Si Si Si O O O O O Si O O O O Si Si O O O O Hf O O Hf Hf O O Hf O O O Hf O O O O O O O O O Hf O O O Hf Hf O O Hf O Hf O O Hf O Hf O Hf O O O Hf O Hf Hf O O O O O Hf Hf O Hf Hf Hf Hf O O O O O O Hf O O O O Hf O O O Nd Sn O Sn O Sn O Sn O O O O O O Nd Sn O O Sn O O O", "tags": "01111011100000101111101111100001011011100010001001100011011011101101010121122121111122211211222211222111122221212111122222112112111111221122222211111111111111111111111", "positions_angstrom": [[4.499, 5.243, 7.871], [1.757, 2.558, 9.774], [7.325, 5.115, 14.161], [6.202, 4.907, 13.019], [2.49, 8.181, 11.515], [5.368, 9.921, 7.701], [8.659, 5.461, 13.334], [0.634, 9.11, 9.834], [8.47, 6.228, 10.896], [0.792, 3.009, 8.522], [7.914, 2.068, 6.247], [8.447, 5.785, 8.38], [2.76, 0.124, 5.507], [0.438, 2.083, 5.737], [7.99, 6.843, 9.491], [2.792, 8.955, 5.093], [3.965, 5.79, 12.186], [9.128, 0.398, 9.7], [9.572, 5.858, 12.043], [10.439, 7.179, 12.423], [9.291, 9.376, 11.768], [0.823, 3.657, 5.352], [3.855, 7.291, 11.5], [5.877, 1.222, 9.676], [8.642, 8.328, 9.362], [7.76, 2.254, 11.087], [1.46, 1.833, 11.235], [3.788, 9.513, 7.894], [1.086, 4.467, 7.803], [6.609, 2.054, 5.242], [2.963, 7.455, 5.924], [3.993, 6.919, 9.92], [4.731, 3.863, 5.617], [2.131, 1.071, 15.28], [5.086, 5.936, 9.263], [4.02, 1.155, 5.088], [5.09, 4.568, 11.934], [10.489, 4.571, 11.92], [4.979, 8.321, 12.141], [8.201, 5.135, 6.924], [9.337, 1.757, 5.494], [6.716, 5.608, 6.354], [10.339, 1.826, 11.532], [8.079, 3.522, 6.951], [2.84, 0.066, 7.126], [6.01, 0.874, 8.117], [6.393, 6.913, 9.197], [5.057, 2.26, 5.775], [9.622, 5.495, 6.153], [9.195, 1.889, 10.354], [6.197, 1.725, 11.178], [3.342, 8.028, 7.401], [1.396, 0.926, 5.047], [5.08, 5.308, 6.342], [2.1, 9.388, 10.487], [9.831, 8.543, 13.076], [7.493, 1.018, 7.438], [2.015, 0.319, 11.235], [3.81, 3.815, 14.144], [1.676, 6.366, 5.941], [5.447, 4.768, 10.341], [5.319, 9.697, 12.976], [9.778, 2.93, 9.239], [4.261, 6.503, 5.544], [3.327, 9.588, 9.442], [9.051, 9.244, 16.37], [0.707, 5.04, 6.29], [9.558, 9.402, 10.175], [0.707, 1.94, 7.319], [2.088, 2.493, 12.57], [5.08, 1.998, 7.387], [5.993, 0.409, 12.101], [9.081, 4.707, 22.414], [5.504, 10.229, 20.184], [3.818, 7.917, 18.38], [3.83, 2.12, 23.52], [7.33, 2.121, 23.522], [7.443, 2.5, 18.127], [5.578, 6.069, 23.895], [2.075, 8.967, 18.54], [3.825, 2.623, 18.378], [2.03, 7.516, 20.076], [9.053, 10.237, 20.232], [7.334, 8.237, 15.475], [0.326, 8.843, 22.138], [9.082, 3.264, 23.944], [3.829, 8.842, 22.136], [2.066, 4.97, 20.244], [0.654, 7.483, 17.906], [3.833, 6.121, 21.936], [7.425, 4.977, 18.409], [9.588, 1.424, 15.371], [7.324, 8.841, 22.137], [9.074, 9.955, 22.422], [7.327, 6.122, 21.936], [9.075, 0.821, 23.894], [10.297, 5.293, 15.366], [0.37, 6.386, 19.825], [5.577, 9.959, 22.425], [7.334, 3.592, 22.128], [2.078, 3.262, 23.938], [0.308, 1.082, 19.819], [5.641, 2.265, 20.016], [5.595, 3.798, 18.593], [9.147, 5.002, 20.309], [0.33, 6.123, 21.935], [5.582, 4.709, 22.413], [5.578, 0.824, 23.901], [0.326, 7.366, 23.525], [2.054, 2.184, 20.119], [3.828, 7.367, 23.524], [0.27, 10.205, 18.269], [9.073, 8.51, 23.949], [5.577, 5.032, 20.272], [9.1, 3.712, 18.729], [2.078, 10.2, 20.224], [7.374, 6.416, 19.763], [0.328, 2.119, 23.518], [2.077, 6.067, 23.891], [3.832, 3.591, 22.126], [2.078, 0.82, 23.892], [0.325, 0.872, 21.935], [3.872, 5.128, 18.301], [7.325, 1.141, 19.838], [7.324, 7.366, 23.526], [0.286, 2.527, 18.341], [2.069, 3.637, 18.65], [2.077, 9.954, 22.419], [8.965, 9.088, 18.406], [3.86, 6.442, 19.826], [9.152, 7.53, 19.773], [5.551, 3.894, 16.557], [4.819, 1.4, 15.449], [9.04, 2.281, 20.144], [3.835, 0.872, 21.937], [2.077, 8.51, 23.947], [3.832, 1.156, 19.802], [7.765, 3.66, 14.778], [7.325, 0.872, 21.938], [0.33, 3.592, 22.124], [5.575, 8.513, 23.953], [2.081, 4.706, 22.413], [9.078, 6.069, 23.893], [5.58, 3.266, 23.939], [3.918, 10.328, 13.624], [7.114, 1.808, 15.871], [5.594, 8.972, 18.496], [1.974, 9.287, 16.409], [3.444, 1.887, 13.932], [3.681, 10.452, 18.121], [3.866, 4.682, 15.93], [2.069, 4.043, 16.617], [1.124, 5.996, 16.522], [5.149, 2.84, 11.868], [8.615, 8.132, 14.025], [0.274, 5.025, 18.294], [7.305, 7.789, 17.95], [6.885, 6.31, 15.17], [6.35, 9.396, 14.162], [10.254, 3.52, 13.991], [3.724, 10.276, 15.992], [7.306, 10.337, 18.291], [2.941, 6.441, 15.796], [0.324, 10.378, 15.619], [0.41, 9.414, 13.895], [5.454, 9.211, 16.482], [5.682, 7.517, 19.982]]}, "structure_after_r2SCAN": {"cell_angstrom": [10.5, 10.5, 29.0], "elements": "O O Si O O O O O O Si Si O Si Si Si O O O Si O O O Si O O O Si Si O O Si O O O Si O Si O O Si O O O O O Si O Si O Si Si O O Si Si Si O O O O O Si O O O O Si Si O O O O Hf O O Hf Hf O O Hf O O O Hf O O O O O O O O O Hf O O O Hf Hf O O Hf O Hf O O Hf O Hf O Hf O O O Hf O Hf Hf O O O O O Hf Hf O Hf Hf Hf Hf O O O O O O Hf O O O O Hf O O O Nd Sn O Sn O Sn O Sn O O O O O O Nd Sn O O Sn O O O", "tags": "01111011100000101111101111100001011011100010001001100011011011101101010121122121111122211211222211222111122221212111122222112112111111221122222211111111111111111111111", "positions_angstrom": [[4.499, 5.243, 7.871], [1.801, 2.572, 9.716], [7.594, 4.998, 14.006], [6.463, 4.831, 12.864], [2.559, 8.308, 11.528], [5.368, 9.921, 7.701], [8.929, 5.382, 13.181], [0.625, 9.139, 9.82], [8.559, 6.223, 10.861], [0.792, 3.009, 8.522], [7.914, 2.068, 6.247], [8.447, 5.785, 8.38], [2.76, 0.124, 5.507], [0.438, 2.083, 5.737], [7.957, 6.807, 9.508], [2.792, 8.955, 5.093], [4.228, 6.218, 12.371], [9.117, 0.404, 9.722], [9.771, 5.838, 11.854], [10.672, 7.155, 12.174], [9.317, 9.321, 11.75], [0.823, 3.657, 5.352], [3.938, 7.471, 11.376], [5.918, 1.185, 9.679], [8.556, 8.329, 9.367], [7.837, 2.37, 11.005], [1.511, 1.892, 11.175], [3.788, 9.513, 7.894], [1.086, 4.467, 7.803], [6.609, 2.054, 5.242], [2.963, 7.455, 5.924], [3.863, 6.851, 9.876], [4.731, 3.863, 5.617], [2.62, 1.288, 14.901], [4.968, 5.796, 9.36], [4.02, 1.155, 5.088], [4.995, 4.718, 12.215], [10.713, 4.579, 11.648], [5.163, 8.538, 11.56], [8.201, 5.135, 6.924], [9.337, 1.757, 5.494], [6.716, 5.608, 6.354], [10.396, 1.862, 11.515], [8.079, 3.522, 6.951], [2.84, 0.066, 7.126], [6.01, 0.874, 8.117], [6.344, 6.687, 9.383], [5.057, 2.26, 5.775], [9.622, 5.495, 6.153], [9.25, 1.905, 10.332], [6.369, 1.668, 11.146], [3.342, 8.028, 7.401], [1.396, 0.926, 5.047], [5.08, 5.308, 6.342], [2.097, 9.448, 10.467], [10.111, 8.489, 12.907], [7.493, 1.018, 7.438], [2.042, 0.378, 11.208], [4.089, 4.064, 13.529], [1.676, 6.366, 5.941], [5.076, 4.649, 10.541], [5.628, 9.618, 12.663], [9.795, 2.936, 9.213], [4.261, 6.503, 5.544], [3.322, 9.612, 9.427], [9.33, 9.64, 15.945], [0.707, 5.04, 6.29], [9.532, 9.39, 10.146], [0.707, 1.94, 7.319], [2.22, 2.596, 12.443], [5.08, 1.998, 7.387], [6.51, 0.325, 12.03], [9.477, 4.994, 21.907], [5.906, 10.528, 19.707], [4.248, 8.202, 17.911], [4.225, 2.407, 23.012], [7.725, 2.408, 23.014], [7.842, 2.749, 17.58], [5.974, 6.356, 23.387], [2.481, 9.233, 18.064], [4.201, 2.908, 17.884], [2.422, 7.791, 19.569], [9.466, 10.534, 19.728], [7.622, 8.159, 15.211], [0.721, 9.131, 21.631], [9.478, 3.552, 23.436], [4.225, 9.13, 21.628], [2.483, 5.25, 19.737], [1.012, 7.772, 17.418], [4.229, 6.408, 21.429], [7.806, 5.247, 17.882], [10.076, 1.571, 14.926], [7.719, 9.129, 21.629], [9.47, 10.243, 21.914], [7.723, 6.41, 21.429], [9.47, 1.108, 23.387], [10.586, 5.454, 15.079], [0.759, 6.659, 19.328], [5.973, 10.246, 21.917], [7.73, 3.88, 21.621], [2.474, 3.549, 23.43], [0.71, 1.376, 19.306], [6.041, 2.555, 19.471], [5.982, 4.076, 18.01], [9.522, 5.27, 19.788], [0.725, 6.41, 21.427], [5.978, 4.996, 21.906], [5.974, 1.111, 23.393], [0.722, 7.653, 23.017], [2.429, 2.486, 19.61], [4.224, 7.654, 23.017], [0.688, 10.48, 17.757], [9.469, 8.798, 23.441], [5.962, 5.3, 19.745], [9.492, 3.995, 18.172], [2.463, 10.495, 19.731], [7.772, 6.656, 19.274], [0.723, 2.407, 23.011], [2.473, 6.354, 23.383], [4.227, 3.878, 21.619], [2.473, 1.108, 23.384], [0.721, 1.159, 21.428], [4.272, 5.441, 17.774], [7.727, 1.459, 19.344], [7.72, 7.654, 23.018], [0.681, 2.793, 17.803], [2.454, 3.923, 18.127], [2.473, 10.241, 21.912], [9.38, 9.373, 17.938], [4.263, 6.705, 19.327], [9.54, 7.795, 19.284], [5.797, 4.147, 16.001], [5.348, 1.583, 14.894], [9.439, 2.584, 19.613], [4.231, 1.159, 21.43], [2.473, 8.797, 23.44], [4.211, 1.458, 19.302], [8.142, 3.565, 14.606], [7.721, 1.16, 21.43], [0.725, 3.879, 21.617], [5.97, 8.801, 23.446], [2.477, 4.993, 21.906], [9.474, 6.356, 23.385], [5.976, 3.554, 23.432], [4.28, 10.308, 13.357], [7.697, 1.544, 15.543], [5.995, 9.259, 18.082], [2.431, 9.465, 15.95], [3.9, 1.977, 13.42], [4.06, 10.731, 17.656], [4.226, 5.053, 15.385], [2.477, 4.342, 16.081], [1.481, 6.283, 16.03], [5.255, 2.592, 11.926], [9.085, 7.96, 14.007], [0.694, 5.293, 17.828], [7.691, 8.037, 17.494], [7.154, 6.236, 14.986], [6.568, 8.94, 13.765], [10.561, 3.612, 13.744], [4.172, 10.519, 15.54], [7.705, 10.631, 17.823], [3.272, 6.777, 15.275], [0.789, 10.534, 15.203], [0.744, 9.411, 13.591], [5.929, 9.566, 16.1], [6.095, 7.796, 19.528]]}, "notes_on_the_results": {"known_limit": "Where our DFT code holds a lanthanide's 4f shell in the core, it uses pslibrary's PAW files with an added f projector. That projector was set by agreement with VASP, so a repeat in VASP isn't wholly independent. "}, "run_times": ["melt and quench of 2 cells with the learned potential PET-MAD, 64 runs (167 atoms): 2,183 to 5,127 s each on 4 vCPUs (AMD EPYC, Intel Xeon).", "r²SCAN relaxation in our DFT code, 128 runs (167 atoms): 126 to 1,354 s each on 16 vCPUs (AMD EPYC, Intel Xeon).", "HSE06 single point in our DFT code, 3 runs (167 atoms): 932 to 1,155 s each on 16 vCPUs (Intel Xeon)."]}